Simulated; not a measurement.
{"formula": "Ag2PdF6", "space_group": "P4_2/mnm", "property": "Seebeck coefficient against doping and temperature", "of": {"carriers": "holes"}, "method": {"name": "Boltzmann equation at a constant relaxation time, on HSE06's bands with spin–orbit coupling, as our own script fitted them to its levels and r²SCAN's", "program": "The DFT code and BoltzTraP2 26.3.1", "known_error": "In our tests on 16 doped crystals with gaps under 1 eV in r²SCAN, it missed 66 measured coefficients by 20 μV/K in the median, and nine in ten by under 70."}, "notes": ["BoltzTraP2 interpolated the bands from 116 k-points that symmetry leaves distinct, and misses further points near the edges by about 4 meV.", "Each mass is that of one parabolic band with as many holes and the same conductivity or Seebeck coefficient.", "The values without an axis are for grains of all orientations side by side.", "While one sign of carrier conducts, the coefficient depends on how the relaxation time changes with energy, and not on its length. The second set of values has scattering in proportion to the density of states, which in doped crystals missed measurements by more, nearly always falling short, and sometimes had the wrong sign.", "Doping only moves the Fermi level in the static crystal's bands, which is crude at 10²¹ per cm³. Phonon drag and polarons are left out, and whether the crystal can be so doped or so heated isn't calculated.", "The remaining notes are on the crystal's structure and ground state.", "r²SCAN puts Cu's and Ag's filled d levels too high, so such a compound's gap is typically 1 to 2 eV too narrow, and can close."], "caution": "Some of these results are doubtful; see the notes after them.", "structure": {"cell": {"a": 5.101, "c": 10.359}, "sites": [["Ag", "4e", 0, 0, 0.3374], ["Pd", "2a", 0, 0, 0], ["F", "4f", 0.2701, 0.2701, 0], ["F", "8j", 0.3173, 0.3173, 0.3606]], "relaxed_in": "r²SCAN", "starting_structure": "a calculated one from the Open Quantum Materials Database"}, "values": {"net_doping_per_cm3": [1e+18, 1e+19, 1e+20, 1e+21], "seebeck_coefficient_microvolt_per_K": {"300 K": [735, 537, 341, 159], "600 K": [833, 635, 437, 243], "900 K": [883, 686, 488, 292]}, "seebeck_coefficient_with_scattering_by_density_of_states_microvolt_per_K": {"300 K": [658, 459, 262, 77], "600 K": [776, 578, 380, 192], "900 K": [841, 647, 450, 258]}, "seebeck_coefficient_by_axis_microvolt_per_K": {"a": {"300 K": [735, 537, 340, 157], "600 K": [827, 628, 430, 236], "900 K": [876, 678, 480, 284]}, "c": {"300 K": [739, 541, 347, 180], "600 K": [871, 673, 475, 284], "900 K": [921, 723, 525, 328]}}, "conductivity_over_relaxation_time_1e18_per_ohm_m_s": {"300 K": [0.0051, 0.05, 0.49, 3.7], "600 K": [0.0025, 0.025, 0.25, 2.3], "900 K": [0.0019, 0.019, 0.19, 1.8]}, "conductivity_over_relaxation_time_by_axis_1e18_per_ohm_m_s": {"a": {"300 K": [0.0067, 0.067, 0.65, 5.0], "600 K": [0.0032, 0.032, 0.32, 2.9], "900 K": [0.0024, 0.024, 0.24, 2.3]}, "c": {"300 K": [0.0017, 0.017, 0.17, 1.3], "600 K": [0.001, 0.01, 0.1, 0.98], "900 K": [0.00096, 0.0096, 0.096, 0.95]}}, "fermi_level_below_the_valence_band_top_eV": {"300 K": [-0.17, -0.11, -0.05, 0.01], "600 K": [-0.41, -0.29, -0.17, -0.05], "900 K": [-0.66, -0.48, -0.3, -0.12]}, "conductivity_mass_in_electron_masses": {"300 K": [5.6, 5.6, 5.8, 7.5], "600 K": [11, 11, 11, 12], "900 K": [15, 15, 15, 15]}, "seebeck_mass_in_electron_masses": {"300 K": [6.5, 6.5, 6.5, 6.7], "600 K": [6.9, 6.9, 6.9, 6.9], "900 K": [6.9, 6.9, 6.9, 6.9]}, "highest_power_factor_over_relaxation_time_1e10_W_per_m_K2_s": {"300 K": 9.7, "600 K": 13, "900 K": 16}, "doping_at_that_power_factor_per_cm3": {"300 K": 7e+20, "600 K": 1e+21, "900 K": 1e+21}, "seebeck_coefficient_at_that_power_factor_microvolt_per_K": {"300 K": 184, "600 K": 243, "900 K": 292}, "gap_of_these_bands_eV": 1.92}, "ground_state": {"method": "r²SCAN", "program": "dft", "energy_above_hull_meV_per_atom": 0, "magnetic_order": "none"}, "notes_on_the_results": {"notes": ["The holes are so heavy that they may hop rather than move in bands, which the calculation assumes.", "The bands are r²SCAN's, corrected by a fit to HSE06's own levels at 48 k-points. Near the edges the fit misses a point that is left out of it by about 11 meV, on average.", "The bands have a gap of 1.92 eV, against a gap of 0.99 eV in r²SCAN with spin–orbit coupling.", "Within 0.3 eV of their top, the valence bands have maxima at a point near k = (0.39, 0.03, 0.06) (4 valleys), at a point near k = (0.31, 0, 0) (4 valleys, 0.08 eV lower) and at X (2 valleys, shared by 2 bands, 0.17 eV lower). Here k is in the reciprocal axes of the conventional cell. Near the valence band's top the fit misses one of HSE06's own levels by 35 meV, so a valley there may be only the fit's, and the holes' masses and coefficients may be well off. Valleys with a barrier of under 15 meV between them count as one.", "The highest power factor is sought among the dopings of 10¹⁷ to 10²¹ per cm³ that give the coefficient the carriers' own sign, and leave the Fermi level within 0.5 eV of the gap. At 600 and 900 K it is still rising at one of those limits."]}, "run_times": {"this_property": ["r²SCAN+SOC single point with band energies, 6 runs (18 atoms, 75 k-points): from 11 s (bands at 6 k-points) to 48 s (bands at 48 k-points) on 16 vCPUs, summing to 2.2 min.", "Gaussian-process model of a hybrid's correction to the bands, 4 runs: 1 to 2 s each on 4 vCPUs (AMD EPYC), summing to 5 s.", "HSE06+SOC single point with band energies, 6 runs (18 atoms, 16 k-points, light settings): from 51 s to 1.9 min (both of those: bands at 6 k-points) on 32 vCPUs (Intel Xeon), summing to 9.0 min.", "BoltzTraP2, band interpolation and Boltzmann transport (18 atoms, 17 bands, 116 irreducible k-points): 5 s on 4 vCPUs (AMD EPYC).", "BoltzTraP2, band interpolation and search for valleys (18 atoms, 17 bands, 116 irreducible k-points): 2 s on 4 vCPUs (AMD EPYC).", "Together these used 5.4 vCPU-hours."]}}